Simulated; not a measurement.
{"formula": "Er2V2O7", "space_group": "Fd-3m", "property": "lattice thermal conductivity", "of": {"temperature_K": 300}, "method": {"name": "harmonic phonons by finite displacements in r²SCAN+U", "program": "Our DFT code for the forces and phonopy 4.13 for the interpolation, with our own scripts for the force constants and sums", "known_error": "In our tests of r²SCAN, 11 of 136 crystals with a measured structure had an imaginary mode, and in 7 crystals whose lowest mode was at 20i to 73i cm⁻¹, VASP's lay within 9 cm⁻¹ of it."}, "notes": ["Our tests of these vibrations against measurement had no crystal with a partly filled 4f shell in the core.", "The remaining notes are on the crystal's structure and ground state.", "Er is calculated as trivalent, with its 4f electrons held in the core, so their moment and levels are left out. Its PAW file is pslibrary's, regenerated with an added f projector that was set by agreement with VASP.", "r²SCAN+U can choose the wrong magnetic order, or give one to a crystal that really has none.", "A U can give moments to a compound with one d electron that really has none, as it does the metal SrVO₃, and VO₂, whose ions really pair."], "caution": "Some of these results are doubtful; see the notes after them.", "structure": {"origin_choice": 2, "cell": {"a": 9.935}, "sites": [["Er", "16c", 0, 0, 0], ["V", "16d", 0.5, 0.5, 0.5], ["O", "8a", 0.125, 0.125, 0.125], ["O", "48f", 0.4184, 0.125, 0.125]], "relaxed_in": "r²SCAN+U (U = 1 eV on V)", "starting_structure": "a calculated one from the Materials Project"}, "values": {"conductivity_W_per_m_K": null}, "ground_state": {"method": "r²SCAN+U", "program": "our DFT code", "energy_above_hull_meV_per_atom": 37, "magnetic_order_without_4f_moments": "ferromagnetic"}, "notes_on_the_results": {"notes": ["No conductivity was calculated, since the Boltzmann equation needs every phonon to be real.", "There are imaginary modes at 1 of the 3 wavevectors that were calculated. The lowest calculated mode is 69i cm⁻¹ at X. It has 58% of its kinetic energy on O, 30% on Er and 12% on V. O moves furthest. So the crystal would distort at 0 K, unless zero-point motion prevents it. Heat can make such a structure stable, which harmonic phonons can't show.", "The remaining notes are on the crystal's structure and ground state.", "Learned potentials relaxed some other structures of this formula and put them higher, and DFT didn't calculate them, so one may still be lower."]}, "run_times": {"this_property": ["Our DFT code, r²SCAN+U single point (22 atoms, 6×6×6 k-mesh, spin-polarised): 25 s on 4 vCPUs (AMD EPYC).", "Our DFT code, r²SCAN+U single point, 19 runs (spin-polarised): from 86 s (22 atoms, 6×6×6 k-mesh) to 4.2 min (44 atoms, 108 k-points) on 16 vCPUs, summing to 52 min.", "Our DFT code, PBEsol+U single point, 5 runs (22 atoms, spin-polarised): from 7 s (3×3×3 k-mesh, light settings) to 26 s (6×6×6 k-mesh) on 4 vCPUs (AMD EPYC), summing to 71 s.", "Our DFT code, PBEsol+U search for the lowest filling of the orbitals, 2 runs (22 atoms, 2×2×2 k-mesh, spin-polarised, light settings): 5 to 51 s each on 4 vCPUs (AMD EPYC).", "Our DFT code, PBEsol+U relaxation (22 atoms, 4×4×4 k-mesh, spin-polarised, 5 steps): 52 s on 4 vCPUs (AMD EPYC).", "Our DFT code, PBEsol+U single point with band energies (22 atoms, 6×6×6 k-mesh, bands at 30 k-points, spin-polarised): 15 s on 16 vCPUs (AMD EPYC).", "Our DFT code, PBEsol+U single point with band energies (22 atoms, 6×6×6 k-mesh, bands at 12 k-points, spin-polarised): 33 s on 4 vCPUs (AMD EPYC).", "Our DFT code, PBEsol+U DFPT permittivity and Born charges with their ground state (22 atoms, 5×5×5 k-mesh, 6×6×6 k-mesh for the field's response in a reduced basis, spin-polarised): 2.0 min on 16 vCPUs (AMD EPYC).", "phonopy, phonon spectrum and thermal properties from given force constants (22 atoms): 4 s on 4 vCPUs (AMD EPYC).", "phonopy, phonon density of states from given force constants (22 atoms): 4 s on 4 vCPUs (AMD EPYC).", "Together these used 15 vCPU-hours."]}}